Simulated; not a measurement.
{"formula": "Cr2CoC", "space_group": "Pnma", "property": "electric field gradients and quadrupole couplings", "method": {"name": "r²SCAN", "program": "dft", "known_error": "In our tests on 74 crystals, none a known magnet or with a U, 83 quadrupole couplings lay typically 10% from the measured ones, but small ones can be far off, and in four salts with nearly degenerate d orbitals Fe's Mössbauer splittings were mostly 1.6 to 3 times too large."}, "notes": ["The gradients are for atoms at rest. Vzz is the tensor's principal value of largest size. A coupling is the size of eQVzz/h, for the isotope's tabulated quadrupole moment Q (Stone, IAEA, INDC(NDS)-0833, 2021).", "The gradients are those of the magnetic state, whose order, uneven filling of the orbitals or slight distortion can give a site a gradient or an asymmetry that the structure's symmetry forbids. Where it makes a site's atoms differ, the largest is given. An NQR line leaves out the hyperfine field of that order, which would split it.", "The remaining notes are on the crystal's structure and ground state.", "r²SCAN puts the magnetic metals Cr, Fe and Co too low in energy beside many of their compounds, so one that has been made can seem unstable, most of all where that element is among its competing phases.", "r²SCAN can give a metal moments that are too large, or that the real one lacks, and can choose the wrong order."], "caution": "Some of these results are doubtful; see the notes after them.", "values": {"sites": {"Cr": {"Vzz_1e21_V_per_m2": 1.81, "asymmetry": 0.56, "isotope": "53Cr", "quadrupole_coupling_size_MHz": 6.58, "highest_NQR_line_MHz": 3.45}, "Co": {"Vzz_1e21_V_per_m2": -3.79, "asymmetry": 0.82, "Vzz_axis": "at 21° to its shortest bond (to C)", "isotope": "59Co", "quadrupole_coupling_size_MHz": 38.5, "highest_NQR_line_MHz": 7.65}, "C": {"Vzz_1e21_V_per_m2": -0.86, "asymmetry": 0.95}}}, "structure": {"cell": {"a": 5.188, "b": 6.698, "c": 4.606}, "sites": [["Cr", "8d", 0.1821, 0.0666, 0.1748], ["Co", "4c", 0.0405, 0.25, 0.6614], ["C", "4c", 0.3723, 0.25, 0.4772]], "relaxed_in": "r²SCAN", "starting_structure": "a calculated one, made by putting other elements into a structure from the Materials Project or the Crystallography Open Database and relaxing it with the learned potential PET-OMat"}, "ground_state": {"method": "r²SCAN", "program": "dft", "energy_above_hull_meV_per_atom": 82, "magnetic_order": "antiferromagnetic"}, "notes_on_the_results": {"notes": ["By Löwdin's projections, Co's d orbitals hold 7.81 electrons, and dxy + dx²−y² − (dxz + dyz)/2 − dz² is +0.17, with z along the axis of Vzz. These counts move charge from anions to cations, so they compare only between sites with like neighbours, and to about 0.03 electron. A positive imbalance makes Vzz more positive, but uneven p orbitals, which aren't counted, often outweigh it.", "At Cr and C, a coarser mesh of k-points may change the gradient by up to a quarter, or by 0.04 × 10²¹ V/m² where it is small.", "Where the asymmetry is near 1, Vzz's sign and axis say little."]}, "run_times": {"this_property": ["r²SCAN single point with electric field gradients, 2 runs (16 atoms, spin-polarised): 2.1 min (560 k-points) and 3.5 min (1,134 k-points) on 16 vCPUs (Intel Xeon).", "r²SCAN single point (16 atoms, 560 k-points, spin-polarised): 1.9 min on 16 vCPUs (Intel Xeon).", "Together these used 2.0 vCPU-hours."]}}